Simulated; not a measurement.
{"material": "amorphous SiO₂/largely crystalline HfO₂ with an oxide layer of 50% Be and 50% Y", "family": "dipole layers between amorphous silica and largely crystalline hafnia", "design": {"dopant": "Be", "codopant": "Y", "share": 50}, "added_cations_1e14_per_cm2": {"Be": 3.63, "Y": 3.63}, "method": "Learned potentials made this structure. NEP89 quenched the two films, and PET-MAD relaxed them, and then, with every mass set to 25 u, melted the middle of the stack at 5000 K, held it at 3200 K for 4.5 ps, cooled it to 1400 K in 9 ps and then to 100 K, and relaxed it. r²SCAN at 500 eV (PAW, Γ point, dipole correction) then relaxed it for up to 12 steps, towards 0.12 eV/Å. Atoms tagged 0 stayed where the potentials put them, and those tagged 2 moved as one body. The undoped stacks' and crystalline oxides' values were calculated beforehand in the DFT code, with the same PAW files. A threshold shift is the vacuum step of a blank, which is the same stack with a layer of HfO₂, less this stack's.", "check_against_measurements": "This method missed its check: for six elements, differences between mean shifts were 0.32 V off, where 0.25 was allowed and predicting no change gives 0.44. That supports a large change's direction, and not its size. The other quantities are unchecked. No measured shift was compared for Be. Measured with Y alone, in other stacks: −0.14 V for 0.1 nm of its oxide, and −0.22 V for 0.7 nm (Zheng et al., IEEE Transactions on Electron Devices, 2022).", "limits": "There is no silicon channel, gate metal or fixed charge, and the layer was put at the interface by hand. The potentials have no explicit long-range electrostatics. PET-MAD's energies favour large dipoles more than r²SCAN's do, so it probably exaggerates differences between layers. The slab's free faces can set its gap. The melt's height is fixed by an assumed volume for each oxide, which the added thickness mostly repeats.", "note": "This is one small glass. Its step scatters from glass to glass by 0.6 to 1.2 V, depending on the layer, so only the mean of many is a prediction. A state's shares are as the DFT code divides it among the atoms, and another division would give other shares.", "zero_of_the_shifts": "The blank only adds HfO₂ to HfO₂, which should shift nothing, yet its vacuum step lies 0.26 ± 0.05 V from that of the stack with no layer, for an unknown cause. So the zero of these shifts is unsure by about that much, and those from the blank were mostly more negative than the measured ones. This layer's mean shift is negative from the blank and positive from the stack with no layer, so the calculation doesn't show which way it moves a threshold.", "threshold_shift_of_all_cells_V": {"mean": -0.148, "standard_error": 0.07, "cells": 128, "mean_from_the_stack_with_no_layer": 0.117}, "r2SCAN": {"vacuum_step_hafnia_less_silica_eV": -1.615, "slab_gap_eV": 3.881, "highest_filled_state_shares": {"O": 0.94, "Si": 0.02, "Hf": 0.02, "Y": 0.01, "Be": 0.02}, "lowest_empty_state_shares": {"O": 0.4, "Si": 0.0, "Hf": 0.6, "Y": 0.0, "Be": 0.0}, "threshold_shift_V": -0.012, "largest_force_left_eV_per_angstrom": 0.155, "dopants": {"Be": {"effective_coordination_number": 3.26, "oxygen_bond_angstrom": 1.562, "share_of_its_oxygens_on_Si": 0.33, "share_of_its_oxygens_on_Hf": 0.58}, "Y": {"effective_coordination_number": 5.11, "oxygen_bond_angstrom": 2.26, "share_of_its_oxygens_on_Si": 0.56, "share_of_its_oxygens_on_Hf": 0.38}}, "Si_O_Si_bridges": 41, "oxygens_on_one_Si": 14, "O_O_bonds": 0}, "structure_from_the_learned_potentials": {"cell_angstrom": [10.5, 10.5, 29.0], "elements": "O O O Si O Si Si Si O O O O O O Si O Si Si O O O O O O Si O Si O O Si Si Si O Si O O O Si Si O O O O O O O O Si O O O Si O Si O O O O O O Si O Si O Si O Si O Si O Si O O O O O O O Hf O O O O O O Hf Hf Hf O Hf O Hf O O Hf O O O O O O O O O O Hf O O Hf O O O O Hf O Hf Hf O O O O Hf O Hf O O Hf O O O Hf Hf O O Hf Hf Hf Hf O Hf Hf O O Hf O O O Y O O Be O O Be O Y Y Be Y O Be O", "tags": "101000111111111001111000110001010101111100111011101011100000001001110000112112112122122211111222121211211222112211112222212112211111212222212221111111111111111111", "positions_angstrom": [[5.371, 7.261, 11.914], [4.009, 0.845, 6.045], [2.611, 0.383, 10.127], [4.506, 9.771, 6.16], [3.148, 3.468, 6.512], [2.521, 4.906, 7.109], [3.318, 4.66, 10.036], [9.232, 2.976, 9.553], [3.749, 3.372, 13.22], [8.308, 6.952, 13.07], [9.195, 1.776, 12.972], [1.239, 8.44, 10.342], [3.592, 6.414, 13.847], [5.152, 10.168, 12.897], [7.176, 2.721, 16.493], [4.399, 2.02, 8.405], [7.486, 9.611, 6.351], [3.693, 1.631, 9.883], [5.906, 6.065, 17.922], [4.85, 1.395, 10.978], [0.442, 0.198, 11.656], [7.993, 0.663, 6.21], [10.472, 0.589, 6.594], [8.596, 8.468, 5.937], [5.766, 0.134, 11.452], [7.286, 5.951, 10.801], [9.773, 7.464, 6.493], [3.448, 8.718, 5.449], [9.188, 4.302, 8.622], [2.311, 3.108, 13.995], [3.411, 1.947, 7.107], [8.655, 6.474, 11.611], [0.634, 7.739, 5.603], [1.174, 10.084, 10.363], [2.069, 1.305, 7.766], [1.243, 2.271, 13.08], [9.827, 5.299, 11.702], [0.162, 1.06, 13.032], [1.038, 9.683, 15.508], [8.179, 2.884, 10.754], [2.666, 6.396, 6.401], [0.243, 10.16, 8.99], [9.26, 7.635, 10.618], [3.087, 3.075, 10.199], [8.649, 5.806, 17.749], [9.349, 5.873, 6.42], [5.798, 9.669, 10.17], [0.536, 4.861, 10.702], [0.52, 5.995, 9.541], [8.902, 1.745, 8.488], [6.62, 2.955, 12.926], [9.834, 4.478, 7.134], [4.775, 5.226, 10.571], [7.81, 2.143, 12.17], [0.215, 3.302, 10.237], [1.863, 9.152, 7.289], [10.144, 7.732, 8.07], [6.03, 9.548, 5.578], [9.42, 3.087, 6.328], [0.948, 4.583, 7.283], [9.185, 1.55, 6.888], [3.348, 5.159, 8.466], [5.803, 6.598, 10.521], [7.209, 9.273, 7.914], [2.166, 7.961, 6.174], [7.251, 0.66, 11.758], [0.043, 7.53, 9.628], [2.124, 5.08, 11.085], [1.078, 0.036, 7.65], [4.611, 9.432, 7.758], [5.838, 8.989, 8.712], [5.655, 7.423, 9.1], [6.83, 1.607, 15.442], [5.99, 7.746, 19.908], [1.753, 4.308, 23.499], [3.114, 4.289, 19.505], [0.609, 0.638, 19.742], [4.192, 0.799, 23.549], [9.923, 0.881, 18.068], [8.912, 9.646, 17.758], [1.788, 2.561, 21.542], [5.878, 4.247, 19.82], [1.752, 0.808, 23.495], [7.005, 7.802, 23.5], [3.43, 2.451, 17.747], [5.63, 4.302, 22.026], [0.382, 4.304, 22.023], [8.298, 6.051, 23.123], [0.628, 4.385, 19.906], [7.275, 2.554, 19.509], [6.043, 2.546, 17.795], [1.943, 6.141, 19.379], [8.173, 7.588, 15.722], [4.195, 4.301, 23.55], [5.63, 0.8, 22.027], [9.443, 0.804, 23.551], [2.889, 1.974, 15.004], [1.79, 9.552, 21.541], [0.604, 2.644, 17.995], [9.446, 4.303, 23.549], [3.255, 7.799, 19.721], [0.73, 7.881, 19.778], [9.761, 2.556, 21.733], [8.565, 2.531, 17.465], [8.467, 4.2, 19.657], [8.296, 9.55, 23.125], [9.766, 9.556, 21.736], [4.513, 2.55, 21.736], [7.475, 9.482, 19.409], [4.529, 8.142, 16.165], [7.04, 6.053, 21.54], [9.764, 6.053, 21.73], [6.238, 6.241, 14.547], [4.593, 4.394, 18.075], [8.439, 7.738, 19.265], [9.947, 4.354, 18.233], [8.295, 2.553, 23.126], [4.515, 9.55, 21.733], [7.041, 9.547, 21.542], [7.004, 4.305, 23.496], [1.754, 7.801, 23.493], [4.671, 0.69, 18.321], [1.791, 6.049, 21.537], [7.332, 6.028, 19.372], [0.736, 5.859, 17.722], [4.515, 6.05, 21.733], [0.379, 0.806, 22.026], [5.954, 9.568, 18.129], [3.333, 9.517, 17.902], [8.43, 0.877, 19.565], [2.037, 9.46, 19.493], [2.057, 2.555, 19.409], [9.446, 7.801, 23.546], [0.87, 0.104, 16.88], [0.382, 7.802, 22.021], [5.633, 7.8, 22.026], [3.046, 6.05, 23.122], [3.045, 2.552, 23.125], [4.195, 7.8, 23.55], [9.365, 7.683, 17.164], [3.046, 9.549, 23.124], [7.038, 2.551, 21.543], [7.002, 0.801, 23.496], [4.709, 7.797, 18.209], [3.363, 6.147, 17.848], [4.379, 0.551, 16.268], [2.59, 9.432, 15.123], [2.603, 6.025, 15.674], [0.281, 0.018, 14.293], [3.154, 0.803, 19.698], [6.017, 5.264, 15.772], [7.127, 4.229, 16.026], [4.546, 4.676, 16.048], [3.67, 9.521, 16.256], [1.681, 4.346, 14.778], [5.118, 5.033, 12.978], [5.089, 1.611, 14.139], [7.707, 6.867, 14.461], [4.843, 8.09, 13.954], [0.46, 8.214, 15.973], [3.3, 1.695, 16.369], [5.895, 0.951, 19.932]]}, "structure_after_r2SCAN": {"cell_angstrom": [10.5, 10.5, 29.0], "elements": "O O O Si O Si Si Si O O O O O O Si O Si Si O O O O O O Si O Si O O Si Si Si O Si O O O Si Si O O O O O O O O Si O O O Si O Si O O O O O O Si O Si O Si O Si O Si O Si O O O O O O O Hf O O O O O O Hf Hf Hf O Hf O Hf O O Hf O O O O O O O O O O Hf O O Hf O O O O Hf O Hf Hf O O O O Hf O Hf O O Hf O O O Hf Hf O O Hf Hf Hf Hf O Hf Hf O O Hf O O O Y O O Be O O Be O Y Y Be Y O Be O", "tags": "101000111111111001111000110001010101111100111011101011100000001001110000112112112122122211111222121211211222112211112222212112211111212222212221111111111111111111", "positions_angstrom": [[5.503, 7.189, 11.833], [4.009, 0.845, 6.045], [2.638, 0.384, 10.132], [4.506, 9.771, 6.16], [3.148, 3.468, 6.512], [2.521, 4.906, 7.109], [3.358, 4.651, 10.032], [9.28, 2.973, 9.53], [3.767, 3.402, 13.044], [8.387, 6.988, 12.929], [9.249, 1.771, 12.965], [1.32, 8.434, 10.296], [3.659, 6.467, 13.75], [5.166, 10.208, 12.796], [7.435, 2.719, 16.102], [4.399, 2.02, 8.405], [7.486, 9.611, 6.351], [3.698, 1.646, 9.873], [6.15, 6.015, 17.38], [4.891, 1.454, 10.943], [0.475, 0.131, 11.67], [7.993, 0.663, 6.21], [10.472, 0.589, 6.594], [8.596, 8.468, 5.937], [5.812, 0.192, 11.386], [7.387, 5.914, 10.652], [9.773, 7.464, 6.493], [3.448, 8.718, 5.449], [9.188, 4.302, 8.622], [2.34, 3.15, 13.81], [3.411, 1.947, 7.107], [8.718, 6.454, 11.496], [0.634, 7.739, 5.603], [1.207, 10.071, 10.346], [2.069, 1.305, 7.766], [1.266, 2.318, 12.902], [9.884, 5.281, 11.632], [0.224, 1.084, 12.983], [1.304, 9.654, 15.336], [8.262, 2.901, 10.75], [2.666, 6.396, 6.401], [0.243, 10.16, 8.99], [9.338, 7.641, 10.564], [3.067, 3.075, 10.174], [8.866, 5.793, 17.431], [9.349, 5.873, 6.42], [5.839, 9.706, 10.14], [0.599, 4.847, 10.644], [0.602, 5.99, 9.491], [8.902, 1.745, 8.488], [6.693, 3.072, 12.837], [9.834, 4.478, 7.134], [4.84, 5.17, 10.528], [7.88, 2.192, 12.16], [0.284, 3.292, 10.163], [1.863, 9.152, 7.289], [10.144, 7.732, 8.07], [6.03, 9.548, 5.578], [9.42, 3.087, 6.328], [0.948, 4.583, 7.283], [9.185, 1.55, 6.888], [3.348, 5.159, 8.466], [5.88, 6.51, 10.444], [7.209, 9.273, 7.914], [2.166, 7.961, 6.174], [7.277, 0.724, 11.762], [0.12, 7.521, 9.592], [2.168, 5.09, 11.082], [1.078, 0.036, 7.65], [4.611, 9.432, 7.758], [5.838, 8.989, 8.712], [5.655, 7.423, 9.1], [7.048, 1.595, 15.082], [6.194, 7.685, 19.454], [1.996, 4.315, 23.066], [3.321, 4.343, 19.068], [0.836, 0.707, 19.393], [4.435, 0.806, 23.116], [10.136, 0.87, 17.736], [9.186, 9.621, 17.434], [2.031, 2.569, 21.109], [6.102, 4.271, 19.373], [1.995, 0.815, 23.062], [7.248, 7.81, 23.067], [3.672, 2.476, 17.428], [5.872, 4.31, 21.593], [0.624, 4.312, 21.591], [8.541, 6.058, 22.691], [0.846, 4.38, 19.458], [7.513, 2.55, 19.09], [6.297, 2.547, 17.4], [2.187, 6.152, 18.932], [8.482, 7.589, 15.531], [4.438, 4.308, 23.117], [5.872, 0.808, 21.594], [9.685, 0.811, 23.118], [2.858, 1.993, 14.818], [2.033, 9.56, 21.108], [0.845, 2.611, 17.559], [9.688, 4.31, 23.116], [3.439, 7.782, 19.232], [0.93, 7.901, 19.312], [10.004, 2.563, 21.301], [8.804, 2.462, 17.104], [8.705, 4.169, 19.261], [8.539, 9.558, 22.692], [10.009, 9.563, 21.303], [4.756, 2.558, 21.303], [7.732, 9.48, 19.007], [4.901, 8.336, 15.836], [7.282, 6.061, 21.107], [10.007, 6.061, 21.297], [6.403, 6.319, 14.452], [4.795, 4.369, 17.593], [8.655, 7.712, 18.928], [10.146, 4.314, 17.819], [8.538, 2.56, 22.693], [4.757, 9.557, 21.3], [7.284, 9.555, 21.11], [7.247, 4.312, 23.063], [1.997, 7.809, 23.06], [4.921, 0.69, 17.965], [2.033, 6.057, 21.104], [7.518, 5.992, 18.954], [0.886, 5.91, 17.304], [4.758, 6.058, 21.3], [0.621, 0.814, 21.593], [6.219, 9.588, 17.762], [3.651, 9.529, 17.544], [8.691, 0.873, 19.203], [2.209, 9.509, 18.994], [2.276, 2.578, 19.008], [9.689, 7.808, 23.113], [1.238, -0.177, 16.879], [0.624, 7.809, 21.588], [5.876, 7.808, 21.593], [3.288, 6.057, 22.689], [3.287, 2.56, 22.692], [4.437, 7.807, 23.117], [9.676, 7.625, 16.952], [3.289, 9.557, 22.691], [7.281, 2.559, 21.11], [7.244, 0.809, 23.063], [4.943, 7.784, 17.764], [3.557, 6.142, 17.288], [4.574, 0.641, 15.919], [2.824, 9.444, 14.846], [2.302, 6.27, 15.31], [0.432, 0.129, 14.328], [3.373, 0.806, 19.302], [6.387, 5.273, 15.628], [7.57, 4.247, 15.718], [5.005, 4.362, 15.602], [3.961, 9.613, 15.923], [1.687, 4.402, 14.566], [5.204, 5.032, 13.044], [5.167, 1.709, 13.934], [7.841, 6.922, 14.322], [4.961, 8.138, 13.711], [0.768, 8.122, 15.626], [3.465, 1.733, 16.096], [6.153, 0.968, 19.53]]}, "run_times": ["melt and quench of 2 cells with the learned potential PET-MAD, 64 runs (162 atoms): 2,547 to 5,842 s each on 4 vCPUs (AMD EPYC, Intel Xeon).", "r²SCAN relaxation, 128 runs (162 atoms): 96 to 943 s each on 16 vCPUs (AMD EPYC, Intel Xeon).", "HSE06 single point, 4 runs (162 atoms): 410 to 901 s each on 16 vCPUs (AMD EPYC, Intel Xeon)."]}